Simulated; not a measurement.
{"material": "amorphous SiO₂/largely crystalline HfO₂ with an oxide layer of 50% Ca and 50% Na", "family": "dipole layers between amorphous silica and largely crystalline hafnia", "design": {"dopant": "Na", "codopant": "Ca", "share": 50}, "added_cations_1e14_per_cm2": {"Ca": 3.63, "Na": 3.63}, "method": "Learned potentials made this structure. NEP89 quenched the two films, and PET-MAD relaxed them, and then, with every mass set to 25 u, melted the middle of the stack at 5000 K, held it at 3200 K for 4.5 ps, cooled it to 1400 K in 9 ps and then to 100 K, and relaxed it. r²SCAN at 500 eV (PAW, Γ point, dipole correction) then relaxed it for up to 12 steps, towards 0.12 eV/Å. Atoms tagged 0 stayed where the potentials put them, and those tagged 2 moved as one body. The undoped stacks' and crystalline oxides' values were calculated beforehand in the DFT code, with the same PAW files. A threshold shift is the vacuum step of a blank, which is the same stack with a layer of HfO₂, less this stack's.", "check_against_measurements": "This method missed its check: for six elements, differences between mean shifts were 0.32 V off, where 0.25 was allowed and predicting no change gives 0.44. That supports a large change's direction, and not its size. The other quantities are unchecked. No measured shift was compared for Ca. No measured shift was compared for Na.", "limits": "There is no silicon channel, gate metal or fixed charge, and the layer was put at the interface by hand. The potentials have no explicit long-range electrostatics. PET-MAD's energies favour large dipoles more than r²SCAN's do, so it probably exaggerates differences between layers. The slab's free faces can set its gap. The melt's height is fixed by an assumed volume for each oxide, which the added thickness mostly repeats.", "note": "This is one small glass. Its step scatters from glass to glass by 0.6 to 1.2 V, depending on the layer, so only the mean of many is a prediction. A state's shares are as the DFT code divides it among the atoms, and another division would give other shares.", "zero_of_the_shifts": "The blank only adds HfO₂ to HfO₂, which should shift nothing, yet its vacuum step lies 0.26 ± 0.05 V from that of the stack with no layer, for an unknown cause. So the zero of these shifts is unsure by about that much, and those from the blank were mostly more negative than the measured ones.", "threshold_shift_of_all_cells_V": {"mean": -1.185, "standard_error": 0.087, "cells": 128, "mean_from_the_stack_with_no_layer": -0.92}, "r2SCAN": {"vacuum_step_hafnia_less_silica_eV": 0.5, "slab_gap_eV": 3.5, "highest_filled_state_shares": {"O": 0.95, "Si": 0.0, "Hf": 0.04, "Na": 0.01, "Ca": 0.0}, "lowest_empty_state_shares": {"O": 0.68, "Si": 0.15, "Hf": 0.08, "Na": 0.06, "Ca": 0.03}, "threshold_shift_V": -1.591, "largest_force_left_eV_per_angstrom": 0.055, "dopants": {"Ca": {"effective_coordination_number": 4.87, "oxygen_bond_angstrom": 2.344, "share_of_its_oxygens_on_Si": 0.22, "share_of_its_oxygens_on_Hf": 0.89}, "Na": {"effective_coordination_number": 3.95, "oxygen_bond_angstrom": 2.281, "share_of_its_oxygens_on_Si": 0.71, "share_of_its_oxygens_on_Hf": 0.36}}, "Si_O_Si_bridges": 42, "oxygens_on_one_Si": 12, "O_O_bonds": 0}, "structure_from_the_learned_potentials": {"cell_angstrom": [10.5, 10.5, 28.0], "elements": "O O O Si O O Si Si O O O O O O Si O O Si Si O O O Si O O Si Si Si Si O O O Si Si O O O O O O O O O Si O Si O O O O O O Si Si Si O Si O Si O Si O O Si O Si Si O O O O O O O Hf Hf O O O Hf O O O Hf O Hf Hf O O O O Hf O Hf O O Hf O Hf O Hf O O Hf O Hf O O O O O O Hf O O O O Hf Hf Hf O O O O O Hf O Hf O O O Hf Hf Hf O O Hf O Hf O O O O O O O O Na Ca O Na Na O O Ca Ca Ca Na", "tags": "01010100010011000111100111110000001010000111001100110011100000001111001121211112211112222111111121111222212212222111221122211112121121122122112111111111111111", "positions_angstrom": [[1.491, 1.993, 8.623], [3.893, 2.36, 10.053], [9.067, 2.102, 5.117], [6.134, 4.328, 13.008], [9.126, 8.83, 7.275], [2.025, 4.056, 10.141], [10.117, 4.784, 7.999], [3.852, 3.66, 6.286], [1.049, 8.034, 7.341], [5.197, 8.846, 9.706], [8.272, 7.332, 5.274], [5.706, 0.946, 7.844], [7.12, 2.061, 9.699], [0.37, 10.156, 8.613], [5.2, 6.271, 6.901], [8.322, 10.027, 5.079], [3.523, 3.583, 7.846], [0.99, 0.748, 9.59], [3.933, 5.087, 15.094], [0.17, 4.095, 12.193], [9.345, 6.958, 12.021], [2.605, 4.09, 5.374], [10.39, 8.672, 8.277], [2.212, 0.007, 10.436], [1.103, 6.207, 11.016], [9.633, 0.903, 12.073], [6.374, 9.498, 10.602], [0.687, 4.67, 10.777], [1.323, 4.971, 5.748], [8.034, 4.657, 5.471], [4.728, 7.453, 5.895], [4.507, 6.543, 8.348], [7.152, 0.854, 8.595], [3.943, 8.838, 6.191], [2.907, 7.961, 10.172], [4.949, 4.838, 6.196], [10.044, 4.656, 9.596], [9.481, 3.463, 7.295], [6.614, 1.457, 5.398], [8.233, 0.871, 7.376], [0.058, 4.29, 5.009], [7.421, 9.98, 9.44], [8.278, 1.802, 12.049], [4.023, 7.966, 9.02], [1.112, 4.947, 7.376], [1.286, 8.006, 5.729], [0.868, 8.665, 11.69], [7.631, 4.344, 13.687], [4.82, 10.1, 5.764], [6.773, 6.34, 7.162], [9.076, 9.903, 12.356], [10.03, 7.816, 9.583], [9.26, 3.594, 5.678], [5.319, 1.043, 6.254], [2.758, 2.969, 9.167], [5.82, 5.535, 12.045], [6.842, 1.821, 11.319], [9.29, 6.03, 7.359], [9.034, 8.709, 5.65], [0.013, 8.662, 5.001], [8.076, 6.075, 6.278], [2.578, 8.879, 5.34], [1.52, 6.485, 5.251], [8.101, 0.973, 5.753], [5.994, 2.954, 12.057], [2.386, 9.098, 11.303], [0.061, 7.415, 11.063], [3.283, 9.114, 12.597], [3.565, 8.89, 7.77], [4.25, 2.17, 5.858], [6.0, 0.399, 11.354], [10.351, 1.179, 10.638], [6.919, 5.4, 22.293], [6.195, 1.926, 16.71], [4.207, 5.637, 22.393], [2.004, 0.52, 17.256], [2.229, 6.079, 17.126], [5.483, 9.341, 16.434], [0.153, 1.302, 13.236], [4.323, 1.734, 22.432], [8.231, 0.286, 22.435], [4.942, 4.147, 14.161], [3.83, 0.845, 18.182], [8.925, 5.519, 18.668], [2.482, 6.923, 19.466], [6.988, 7.328, 21.606], [1.425, 3.593, 20.824], [5.285, 7.35, 22.826], [0.004, 3.518, 22.412], [0.006, 3.157, 15.119], [1.636, 0.38, 15.237], [9.589, 4.492, 13.888], [6.435, 10.38, 18.711], [1.469, 4.23, 16.916], [8.396, 1.247, 20.087], [2.592, 2.486, 16.621], [9.581, 9.108, 22.228], [7.934, 6.296, 17.134], [9.259, 7.564, 16.235], [4.998, 3.73, 18.991], [6.96, 0.06, 16.652], [8.047, 8.086, 22.999], [8.334, 6.21, 20.462], [9.197, 5.137, 21.986], [5.714, 1.984, 20.999], [4.577, 2.605, 17.491], [2.737, 2.144, 21.35], [4.917, 5.424, 20.578], [0.001, 1.155, 17.229], [2.353, 5.05, 21.83], [3.002, 0.026, 22.592], [8.506, 9.041, 20.517], [6.409, 3.906, 20.844], [10.168, 4.311, 17.652], [3.479, 9.616, 20.236], [2.265, 4.075, 18.874], [10.28, 6.797, 22.472], [4.196, 8.964, 22.062], [8.212, 8.273, 12.92], [4.696, 9.315, 18.544], [4.654, 3.685, 22.907], [5.515, 0.045, 22.552], [8.042, 3.324, 21.891], [8.487, 9.268, 17.025], [7.655, 4.077, 19.278], [1.532, 7.846, 17.85], [2.975, 9.131, 17.134], [9.408, 1.829, 21.769], [4.893, 7.26, 18.251], [0.229, 0.38, 22.38], [10.131, 7.294, 18.26], [3.901, 5.538, 18.663], [6.851, 0.144, 20.927], [10.113, 1.149, 15.279], [7.771, 7.93, 14.763], [2.9, 7.378, 22.288], [1.71, 0.248, 20.859], [6.67, 8.404, 11.722], [1.316, 6.855, 21.081], [5.821, 8.798, 20.659], [0.453, 1.849, 20.252], [0.068, 5.17, 20.362], [0.858, 8.824, 21.195], [1.232, 9.934, 18.857], [4.402, 4.696, 16.669], [4.167, 6.662, 14.814], [9.895, 6.09, 14.857], [5.122, 4.307, 10.235], [9.481, 10.034, 18.841], [2.421, 4.509, 14.897], [8.95, 2.506, 18.341], [4.116, 0.399, 9.341], [8.251, 0.699, 15.164], [0.656, 8.312, 16.043], [2.125, 2.428, 14.04], [5.984, 7.13, 16.235], [2.624, 8.697, 14.827], [4.679, 7.282, 12.576]]}, "structure_after_r2SCAN": {"cell_angstrom": [10.5, 10.5, 28.0], "elements": "O O O Si O O Si Si O O O O O O Si O O Si Si O O O Si O O Si Si Si Si O O O Si Si O O O O O O O O O Si O Si O O O O O O Si Si Si O Si O Si O Si O O Si O Si Si O O O O O O O Hf Hf O O O Hf O O O Hf O Hf Hf O O O O Hf O Hf O O Hf O Hf O Hf O O Hf O Hf O O O O O O Hf O O O O Hf Hf Hf O O O O O Hf O Hf O O O Hf Hf Hf O O Hf O Hf O O O O O O O O Na Ca O Na Na O O Ca Ca Ca Na", "tags": "01010100010011000111100111110000001010000111001100110011100000001111001121211112211112222111111121111222212212222111221122211112121121122122112111111111111111", "positions_angstrom": [[1.491, 1.993, 8.623], [3.901, 2.351, 10.034], [9.067, 2.102, 5.117], [6.172, 4.39, 12.908], [9.126, 8.83, 7.275], [2.038, 4.062, 10.107], [10.117, 4.784, 7.999], [3.852, 3.66, 6.286], [1.049, 8.034, 7.341], [5.189, 8.855, 9.698], [8.272, 7.332, 5.274], [5.706, 0.946, 7.844], [7.142, 2.076, 9.667], [0.372, 10.167, 8.552], [5.2, 6.271, 6.901], [8.322, 10.027, 5.079], [3.523, 3.583, 7.846], [0.964, 0.748, 9.557], [3.961, 5.157, 14.956], [0.193, 4.095, 12.156], [9.369, 6.919, 11.978], [2.605, 4.09, 5.374], [10.39, 8.672, 8.277], [2.175, 0.007, 10.407], [1.146, 6.206, 10.969], [9.634, 0.908, 12.011], [6.367, 9.514, 10.595], [0.708, 4.673, 10.756], [1.323, 4.971, 5.748], [8.034, 4.657, 5.471], [4.728, 7.453, 5.895], [4.507, 6.543, 8.348], [7.152, 0.854, 8.595], [3.943, 8.838, 6.191], [2.883, 7.974, 10.134], [4.949, 4.838, 6.196], [10.05, 4.664, 9.588], [9.481, 3.463, 7.295], [6.614, 1.457, 5.398], [8.233, 0.871, 7.376], [0.058, 4.29, 5.009], [7.414, 9.976, 9.424], [8.28, 1.803, 12.023], [4.023, 7.967, 9.018], [1.112, 4.947, 7.376], [1.286, 8.006, 5.729], [0.912, 8.634, 11.724], [7.654, 4.411, 13.595], [4.82, 10.1, 5.764], [6.773, 6.34, 7.162], [9.096, 9.89, 12.221], [10.06, 7.835, 9.592], [9.26, 3.594, 5.678], [5.319, 1.043, 6.254], [2.758, 2.959, 9.163], [5.878, 5.574, 11.907], [6.854, 1.844, 11.289], [9.29, 6.03, 7.359], [9.034, 8.709, 5.65], [0.013, 8.662, 5.001], [8.076, 6.075, 6.278], [2.578, 8.879, 5.34], [1.52, 6.485, 5.251], [8.101, 0.973, 5.753], [6.016, 3.0, 11.982], [2.397, 9.11, 11.276], [0.099, 7.404, 11.065], [3.37, 9.164, 12.505], [3.565, 8.89, 7.77], [4.25, 2.17, 5.858], [5.988, 0.432, 11.306], [10.293, 1.196, 10.548], [6.993, 5.459, 22.128], [6.217, 1.964, 16.488], [4.281, 5.696, 22.228], [2.096, 0.579, 17.108], [2.289, 6.147, 16.952], [5.559, 9.381, 16.25], [0.212, 1.288, 13.116], [4.397, 1.793, 22.267], [8.305, 0.344, 22.27], [4.964, 4.214, 14.024], [3.906, 0.914, 18.04], [9.0, 5.57, 18.521], [2.55, 6.971, 19.298], [7.062, 7.386, 21.441], [1.498, 3.652, 20.659], [5.359, 7.409, 22.661], [0.078, 3.576, 22.247], [0.054, 3.174, 14.996], [1.724, 0.414, 15.101], [9.614, 4.533, 13.837], [6.513, 10.438, 18.526], [1.54, 4.296, 16.779], [8.468, 1.312, 19.923], [2.676, 2.541, 16.432], [9.655, 9.166, 22.063], [7.993, 6.385, 17.015], [9.334, 7.653, 16.149], [5.097, 3.787, 18.814], [7.014, 0.112, 16.481], [8.121, 8.144, 22.834], [8.408, 6.269, 20.297], [9.271, 5.196, 21.822], [5.788, 2.042, 20.834], [4.644, 2.664, 17.323], [2.811, 2.202, 21.186], [4.991, 5.483, 20.413], [0.095, 1.226, 17.093], [2.426, 5.108, 21.665], [3.075, 0.085, 22.427], [8.58, 9.1, 20.352], [6.483, 3.964, 20.68], [10.237, 4.376, 17.482], [3.552, 9.666, 20.066], [2.35, 4.132, 18.701], [10.354, 6.856, 22.307], [4.27, 9.023, 21.897], [8.246, 8.271, 12.845], [4.775, 9.373, 18.401], [4.728, 3.743, 22.742], [5.589, 0.104, 22.388], [8.116, 3.383, 21.726], [8.605, 9.389, 16.866], [7.745, 4.127, 19.115], [1.61, 7.913, 17.698], [3.062, 9.19, 16.986], [9.482, 1.888, 21.604], [4.962, 7.32, 18.093], [0.303, 0.438, 22.215], [10.211, 7.362, 18.112], [3.983, 5.596, 18.513], [6.925, 0.203, 20.762], [10.184, 1.158, 15.165], [7.821, 8.002, 14.679], [2.974, 7.436, 22.123], [1.784, 0.306, 20.694], [6.671, 8.424, 11.703], [1.39, 6.913, 20.916], [5.895, 8.857, 20.494], [0.529, 1.908, 20.077], [0.141, 5.222, 20.189], [0.932, 8.882, 21.03], [1.314, 9.986, 18.69], [4.449, 4.765, 16.515], [4.214, 6.723, 14.662], [9.937, 6.138, 14.763], [5.14, 4.309, 10.183], [9.567, 10.126, 18.706], [2.458, 4.577, 14.742], [9.044, 2.572, 18.184], [4.12, 0.391, 9.373], [8.321, 0.748, 14.98], [0.733, 8.37, 15.889], [2.207, 2.462, 13.971], [6.045, 7.163, 16.097], [2.715, 8.732, 14.73], [4.732, 7.307, 12.498]]}, "run_times": ["melt and quench of 2 cells with the learned potential PET-MAD, 64 runs (158 atoms): 2,185 to 5,118 s each on 4 vCPUs (AMD EPYC, Intel Xeon).", "r²SCAN relaxation, 128 runs (158 atoms): 114 to 1,376 s each on 16 vCPUs (AMD EPYC, Intel Xeon).", "HSE06 single point, 4 runs (158 atoms): 381 to 628 s each on 16 vCPUs (AMD EPYC)."]}